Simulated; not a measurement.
{"material": "RuAl(110) on N-ended MoN(11−20) (δ-MoN structure)", "family": "metal films on ceramics with which they would react", "design": {"metal": "RuAl(110)", "substrate": "MoN(11-20):N"}, "interface": "RuAl(110) on N-ended MoN(11−20) (δ-MoN structure)", "metal_structure": "caesium chloride", "model": "A clean film on a clean face, at 0 K. It is strained to a common cell with at least six of its atoms to a layer, and never to a smaller one or a multiple of that, even where the two lattices match, so it usually meets the face at many different sites. The work of adhesion is the work to part them, or twice the metal's surface energy if that is less. The contact angle follows from it by the Young–Dupré equation.", "method": "r²SCAN+rVV10 with PAW at 450 eV, in the DFT code. The learned potential PET-MAD searched for the face's reconstruction and the film's placing, and DFT relaxed the lowest that it found, with the ceramic's lower half held and the film's outer layers rigid. There is no dipole correction. Each material's crystal and surface energy, and an insulator's band edges, were calculated once beforehand, and aren't among this design's timed runs.", "check_against_measurements": {"summary": "This method failed its check. On 45 pairs that would react, changes in the work of adhesion were 1.3 J/m² from those of liquid drops, mostly read at second hand, where 0.45 was allowed and predicting none gives 0.94. Under half of the large changes had the right sign. The drops' works were divided by 0.78, for temperature. A real drop lies on the products of its reaction, while this film lies on the unreacted crystal. The angle was not scored, and the height and any barrier are unchecked.", "properties": {}}, "known_limit": "The work to part is the strained film's, while the metal's surface energy is the unstrained one. The contact angle, the cap on the work of adhesion and any interface energy therefore mix the two, and may be biased where the strain changes the film's area by over 5%, as it does in this cell. The size of that bias wasn't calculated.", "warnings": ["This face's ending names its highest atoms, or an ionic crystal's highest cation, which needn't make up its whole outer plane.", "The film is perfectly ordered, and none of its elements is let gather at a face. Its contact angle is only formal."], "work_of_adhesion_J_per_m2": 2.67, "work_to_part_J_per_m2": 2.67, "work_to_part_before_sides_relax_J_per_m2": 3.89, "work_to_part_by_PET_MAD_J_per_m2": 2.21, "given_back_as_sides_relax_J_per_m2": {"film": 0.48, "ceramic": 0.74}, "contact_angle_degrees": 91, "metal_surface_energy_J_per_m2": 2.7, "ceramic_surface_energy_mean_of_both_faces_J_per_m2": 2.89, "first_layer_above_highest_ceramic_atom_angstrom": 1.09, "first_layer_to_nearest_ceramic_atom": {"Al–Mo": {"least_angstrom": 2.75, "mean_angstrom": 2.98, "film_atoms": 10, "film_atoms_near_the_least": 8, "near_means_within_angstrom": 0.35}, "Al–N": {"least_angstrom": 1.99, "mean_angstrom": 2.58, "film_atoms": 10, "film_atoms_near_the_least": 4, "near_means_within_angstrom": 0.35}, "Ru–Mo": {"least_angstrom": 2.62, "mean_angstrom": 2.91, "film_atoms": 10, "film_atoms_near_the_least": 7, "near_means_within_angstrom": 0.35}, "Ru–N": {"least_angstrom": 1.97, "mean_angstrom": 2.11, "film_atoms": 10, "film_atoms_near_the_least": 9, "near_means_within_angstrom": 0.35}}, "in_the_top_angstrom_of_a_cell_of_the_bare_face": "2 N", "area_angstrom2": 111.6, "film_principal_strains": [-0.0545, -0.0582], "angle_as_laid_between_film_shortest_in_plane_bond_and_face_shortest_repeat_degrees": 54.6, "k_mesh": [5, 2, 1], "crystals": ["MoN is indexed in P63mc, with a = 5.723 Å, c = 5.630 Å, as DFT relaxed it. It started from the Crystallography Open Database's entry 1532798, which PET-MAD relaxed first.", "RuAl is indexed in Pm-3m, with a = 2.977 Å, as DFT relaxed it. It started from the Crystallography Open Database's entry 1527371, which PET-MAD relaxed first."], "structure_relaxed_by_PET_MAD": {"cell_angstrom": [[0.0, -5.63, 0.0], [19.827, 0.0, 0.0], [0.0, 0.0, 26.825]], "elements": ["Mo", "Mo", "Mo", "Mo", "N", "N", "N", "N", "N", "N", "N", "N", "Mo", "Mo", "Mo", "Mo", "Mo", "Mo", "N", "N", "N", "N", "N", "N", "Mo", "Mo", "Mo", "Mo", "N", "N", "Mo", "Mo", "Mo", "Mo", "Mo", "Mo", "N", "N", "N", "N", "N", "N", "N", "N", "Mo", "Mo", "Mo", "Mo", "N", "N", "N", "N", "N", "N", "Mo", "Mo", "Mo", "Mo", "Mo", "Mo", "Mo", "Mo", "N", "N", "Mo", "Mo", "Mo", "Mo", "N", "N", "N", "N", "N", "N", "N", "N", "Mo", "Mo", "Mo", "Mo", "N", "N", "N", "N", "Mo", "Mo", "N", "N", "Mo", "Mo", "Mo", "Mo", "Mo", "Mo", "N", "N", "Al", "Al", "Al", "Al", "Al", "Al", "Al", "Al", "Al", "Al", "Ru", "Ru", "Ru", "Ru", "Ru", "Ru", "Ru", "Ru", "Ru", "Ru", "Al", "Al", "Al", "Al", "Al", "Al", "Al", "Al", "Al", "Al", "Ru", "Ru", "Ru", "Ru", "Ru", "Ru", "Ru", "Ru", "Ru", "Ru", "Al", "Al", "Al", "Al", "Al", "Al", "Al", "Al", "Al", "Al", "Ru", "Ru", "Ru", "Ru", "Ru", "Ru", "Ru", "Ru", "Ru", "Ru", "Al", "Al", "Al", "Al", "Al", "Al", "Al", "Al", "Al", "Al", "Ru", "Ru", "Ru", "Ru", "Ru", "Ru", "Ru", "Ru", "Ru", "Ru"], "positions_angstrom": [[12.599, -2.947, 12.432], [2.461, -2.933, 12.436], [17.374, -0.118, 12.439], [7.235, -0.132, 12.432], [15.791, -1.411, 12.48], [5.508, -1.422, 12.596], [14.326, -4.244, 12.606], [4.041, -4.233, 12.479], [18.014, -4.281, 13.66], [8.692, -4.281, 12.609], [11.139, -1.471, 12.608], [1.823, -1.47, 13.661], [12.627, -0.022, 12.457], [2.488, 0.011, 12.435], [17.337, -2.804, 12.434], [7.2, -2.834, 12.456], [15.005, -2.849, 11.134], [4.978, -2.814, 11.106], [13.32, -1.508, 11.076], [3.227, -1.502, 11.114], [16.603, -4.319, 11.116], [6.508, -4.324, 11.076], [11.147, -4.291, 12.664], [0.791, -4.226, 12.544], [0.01, 0.008, 11.152], [9.936, -0.051, 11.476], [19.815, -2.808, 11.153], [9.901, -2.875, 11.48], [19.039, -1.414, 12.546], [8.685, -1.476, 12.659], [14.848, -5.628, 11.107], [4.822, -5.666, 11.129], [17.315, -2.802, 9.715], [7.351, -2.818, 9.744], [12.478, -5.631, 9.746], [2.515, -5.616, 9.717], [10.702, -1.378, 9.816], [0.773, -1.382, 9.757], [19.054, -4.195, 9.754], [9.125, -4.192, 9.817], [14.047, -4.187, 9.693], [4.082, -4.192, 9.673], [15.747, -1.376, 9.676], [5.784, -1.372, 9.693], [17.416, -5.621, 9.601], [7.503, -5.621, 9.601], [12.324, -2.806, 9.601], [2.41, -2.806, 9.601], [18.174, -1.539, 8.288], [8.261, -1.539, 8.288], [11.565, -4.354, 8.288], [1.652, -4.354, 8.288], [16.521, -4.176, 8.288], [6.608, -4.176, 8.288], [10.049, -2.806, 8.288], [0.136, -2.806, 8.288], [14.87, -0.02, 8.288], [4.957, -0.02, 8.288], [14.87, -2.835, 8.288], [4.957, -2.835, 8.288], [19.691, -5.621, 8.288], [9.777, -5.621, 8.288], [13.218, -1.361, 8.288], [3.305, -1.361, 8.288], [12.362, -2.816, 6.882], [2.448, -2.816, 6.882], [17.377, -0.001, 6.88], [7.464, -0.001, 6.88], [15.754, -1.372, 6.889], [5.84, -1.372, 6.889], [13.986, -4.188, 6.888], [4.072, -4.188, 6.888], [18.964, -4.133, 6.86], [9.051, -4.133, 6.86], [10.774, -1.318, 6.861], [0.861, -1.318, 6.861], [12.428, -5.617, 6.649], [2.514, -5.617, 6.649], [17.312, -2.8, 6.65], [7.398, -2.8, 6.65], [13.339, -1.473, 5.532], [3.426, -1.473, 5.532], [11.457, -4.289, 5.5], [1.543, -4.289, 5.5], [14.985, -2.859, 5.676], [5.072, -2.859, 5.676], [16.4, -4.289, 5.532], [6.487, -4.289, 5.532], [19.663, -0.094, 5.665], [9.75, -0.094, 5.665], [0.164, -2.909, 5.664], [10.077, -2.909, 5.664], [14.755, -0.044, 5.676], [4.842, -0.044, 5.676], [18.282, -1.473, 5.5], [8.369, -1.473, 5.5], [13.908, -5.707, 14.924], [9.926, -5.702, 15.003], [5.933, -5.68, 14.902], [1.984, -5.696, 15.104], [17.869, -5.672, 15.102], [13.911, -8.494, 14.898], [9.914, -8.516, 15.003], [5.936, -8.523, 14.93], [1.984, -8.487, 15.106], [17.867, -8.509, 15.1], [15.959, -7.085, 14.541], [11.885, -7.118, 14.605], [7.998, -7.108, 14.685], [3.933, -7.091, 14.428], [-0.035, -7.088, 14.681], [15.913, -4.276, 14.442], [11.842, -4.293, 14.688], [7.956, -4.303, 14.602], [3.886, -4.271, 14.539], [0.064, -4.273, 14.669], [15.86, -5.691, 16.966], [11.913, -5.698, 16.995], [7.933, -5.69, 16.992], [3.984, -5.688, 16.965], [0.009, -5.688, 16.991], [15.861, -8.502, 16.964], [11.911, -8.505, 16.993], [7.931, -8.513, 16.994], [3.985, -8.506, 16.967], [0.009, -8.503, 16.991], [13.895, -7.101, 17.014], [9.923, -7.102, 17.061], [5.953, -7.097, 16.984], [2.001, -7.094, 17.09], [17.847, -7.094, 17.082], [13.892, -4.282, 16.981], [9.92, -4.287, 17.06], [5.949, -4.286, 17.015], [1.998, -4.28, 17.082], [17.844, -4.279, 17.088], [13.887, -5.691, 19.22], [9.921, -5.691, 19.22], [5.956, -5.691, 19.22], [1.991, -5.691, 19.22], [17.852, -5.691, 19.22], [13.887, -8.506, 19.22], [9.921, -8.506, 19.22], [5.956, -8.506, 19.22], [1.991, -8.506, 19.22], [17.852, -8.506, 19.22], [15.869, -7.099, 19.22], [11.904, -7.099, 19.22], [7.939, -7.099, 19.22], [3.974, -7.099, 19.22], [0.008, -7.099, 19.22], [15.869, -4.284, 19.22], [11.904, -4.284, 19.22], [7.939, -4.284, 19.22], [3.974, -4.284, 19.22], [0.008, -4.284, 19.22], [15.869, -5.691, 21.325], [11.904, -5.691, 21.325], [7.939, -5.691, 21.325], [3.974, -5.691, 21.325], [0.008, -5.691, 21.325], [15.869, -8.506, 21.325], [11.904, -8.506, 21.325], [7.939, -8.506, 21.325], [3.974, -8.506, 21.325], [0.008, -8.506, 21.325], [13.887, -7.099, 21.325], [9.921, -7.099, 21.325], [5.956, -7.099, 21.325], [1.991, -7.099, 21.325], [17.852, -7.099, 21.325], [13.887, -4.284, 21.325], [9.921, -4.284, 21.325], [5.956, -4.284, 21.325], [1.991, -4.284, 21.325], [17.852, -4.284, 21.325]]}, "structure_relaxed_by_DFT": {"cell_angstrom": [[0.0, -5.63, 0.0], [19.827, 0.0, 0.0], [0.0, 0.0, 26.825]], "elements": ["Mo", "Mo", "Mo", "Mo", "N", "N", "N", "N", "N", "N", "N", "N", "Mo", "Mo", "Mo", "Mo", "Mo", "Mo", "N", "N", "N", "N", "N", "N", "Mo", "Mo", "Mo", "Mo", "N", "N", "Mo", "Mo", "Mo", "Mo", "Mo", "Mo", "N", "N", "N", "N", "N", "N", "N", "N", "Mo", "Mo", "Mo", "Mo", "N", "N", "N", "N", "N", "N", "Mo", "Mo", "Mo", "Mo", "Mo", "Mo", "Mo", "Mo", "N", "N", "Mo", "Mo", "Mo", "Mo", "N", "N", "N", "N", "N", "N", "N", "N", "Mo", "Mo", "Mo", "Mo", "N", "N", "N", "N", "Mo", "Mo", "N", "N", "Mo", "Mo", "Mo", "Mo", "Mo", "Mo", "N", "N", "Al", "Al", "Al", "Al", "Al", "Al", "Al", "Al", "Al", "Al", "Ru", "Ru", "Ru", "Ru", "Ru", "Ru", "Ru", "Ru", "Ru", "Ru", "Al", "Al", "Al", "Al", "Al", "Al", "Al", "Al", "Al", "Al", "Ru", "Ru", "Ru", "Ru", "Ru", "Ru", "Ru", "Ru", "Ru", "Ru", "Al", "Al", "Al", "Al", "Al", "Al", "Al", "Al", "Al", "Al", "Ru", "Ru", "Ru", "Ru", "Ru", "Ru", "Ru", "Ru", "Ru", "Ru", "Al", "Al", "Al", "Al", "Al", "Al", "Al", "Al", "Al", "Al", "Ru", "Ru", "Ru", "Ru", "Ru", "Ru", "Ru", "Ru", "Ru", "Ru"], "positions_angstrom": [[12.382, -2.93, 12.47], [2.388, -2.928, 12.491], [17.342, -0.097, 12.48], [7.456, -0.128, 12.481], [15.825, -1.426, 12.566], [5.755, -1.329, 12.426], [14.038, -4.133, 12.353], [3.985, -4.206, 12.475], [18.104, -4.3, 13.732], [8.8, -4.209, 12.598], [11.06, -1.38, 12.582], [2.246, -1.468, 13.807], [12.717, -0.095, 12.525], [2.479, 0.008, 12.5], [17.308, -2.849, 12.493], [7.118, -2.915, 12.559], [15.009, -2.81, 11.157], [4.997, -2.792, 11.09], [13.287, -1.522, 11.071], [3.238, -1.507, 11.154], [16.578, -4.323, 11.159], [6.542, -4.345, 11.103], [11.27, -4.441, 12.948], [0.846, -4.262, 12.419], [0.002, -0.041, 11.134], [10.231, 0.386, 11.408], [19.778, -2.747, 11.143], [9.625, -2.44, 11.372], [19.013, -1.409, 12.539], [8.608, -1.637, 12.881], [14.843, -5.626, 11.116], [4.796, -5.629, 11.126], [17.266, -2.806, 9.748], [7.335, -2.814, 9.757], [12.487, -5.626, 9.73], [2.566, -5.629, 9.746], [10.668, -1.335, 9.822], [0.769, -1.367, 9.741], [19.045, -4.176, 9.76], [9.167, -4.15, 9.838], [14.055, -4.177, 9.712], [4.083, -4.169, 9.701], [15.732, -1.359, 9.698], [5.786, -1.352, 9.719], [17.416, -5.621, 9.601], [7.503, -5.621, 9.601], [12.324, -2.806, 9.601], [2.41, -2.806, 9.601], [18.174, -1.539, 8.288], [8.261, -1.539, 8.288], [11.565, -4.354, 8.288], [1.652, -4.354, 8.288], [16.521, -4.176, 8.288], [6.608, -4.176, 8.288], [10.049, -2.806, 8.288], [0.136, -2.806, 8.288], [14.87, -0.02, 8.288], [4.957, -0.02, 8.288], [14.87, -2.835, 8.288], [4.957, -2.835, 8.288], [19.691, -5.621, 8.288], [9.777, -5.621, 8.288], [13.218, -1.361, 8.288], [3.305, -1.361, 8.288], [12.362, -2.816, 6.882], [2.448, -2.816, 6.882], [17.377, -0.001, 6.88], [7.464, -0.001, 6.88], [15.754, -1.372, 6.889], [5.84, -1.372, 6.889], [13.986, -4.188, 6.888], [4.072, -4.188, 6.888], [18.964, -4.133, 6.86], [9.051, -4.133, 6.86], [10.774, -1.318, 6.861], [0.861, -1.318, 6.861], [12.428, -5.617, 6.649], [2.514, -5.617, 6.649], [17.312, -2.8, 6.65], [7.398, -2.8, 6.65], [13.339, -1.473, 5.532], [3.426, -1.473, 5.532], [11.457, -4.289, 5.5], [1.543, -4.289, 5.5], [14.985, -2.859, 5.676], [5.072, -2.859, 5.676], [16.4, -4.289, 5.532], [6.487, -4.289, 5.532], [19.663, -0.094, 5.665], [9.75, -0.094, 5.665], [0.164, -2.909, 5.664], [10.077, -2.909, 5.664], [14.755, -0.044, 5.676], [4.842, -0.044, 5.676], [18.282, -1.473, 5.5], [8.369, -1.473, 5.5], [14.142, -5.716, 15.036], [10.121, -5.729, 15.076], [6.131, -5.68, 15.038], [2.232, -5.665, 15.235], [18.182, -5.704, 15.146], [14.144, -8.532, 14.965], [10.114, -8.537, 15.093], [6.138, -8.552, 15.126], [2.228, -8.541, 15.238], [18.182, -8.52, 15.144], [16.186, -7.113, 14.62], [12.118, -7.137, 14.659], [8.143, -7.139, 14.794], [4.161, -7.103, 14.841], [0.289, -7.102, 14.767], [16.192, -4.302, 14.793], [12.084, -4.324, 14.808], [8.141, -4.321, 14.644], [4.116, -4.271, 14.503], [0.438, -4.286, 14.368], [16.103, -5.718, 17.079], [12.144, -5.717, 17.105], [8.159, -5.709, 17.096], [4.215, -5.716, 17.11], [0.244, -5.72, 17.119], [16.106, -8.518, 17.072], [12.139, -8.526, 17.099], [8.157, -8.529, 17.104], [4.218, -8.512, 17.117], [0.243, -8.506, 17.118], [14.124, -7.126, 17.091], [10.146, -7.12, 17.14], [6.184, -7.11, 17.114], [2.225, -7.112, 17.176], [18.094, -7.114, 17.14], [14.13, -4.299, 17.084], [10.144, -4.309, 17.143], [6.178, -4.31, 17.141], [2.225, -4.296, 17.208], [18.1, -4.3, 17.166], [14.119, -5.71, 19.309], [10.154, -5.71, 19.309], [6.188, -5.71, 19.309], [2.223, -5.71, 19.309], [18.084, -5.71, 19.309], [14.119, -8.524, 19.309], [10.154, -8.524, 19.309], [6.188, -8.524, 19.309], [2.223, -8.524, 19.309], [18.084, -8.524, 19.309], [16.102, -7.117, 19.309], [12.136, -7.117, 19.309], [8.171, -7.117, 19.309], [4.206, -7.117, 19.309], [0.24, -7.117, 19.309], [16.102, -4.302, 19.309], [12.136, -4.302, 19.309], [8.171, -4.302, 19.309], [4.206, -4.302, 19.309], [0.24, -4.302, 19.309], [16.102, -5.71, 21.414], [12.136, -5.71, 21.414], [8.171, -5.71, 21.414], [4.206, -5.71, 21.414], [0.24, -5.71, 21.414], [16.102, -8.524, 21.414], [12.136, -8.524, 21.414], [8.171, -8.524, 21.414], [4.206, -8.524, 21.414], [0.24, -8.524, 21.414], [14.119, -7.117, 21.414], [10.154, -7.117, 21.414], [6.188, -7.117, 21.414], [2.223, -7.117, 21.414], [18.084, -7.117, 21.414], [14.119, -4.302, 21.414], [10.154, -4.302, 21.414], [6.188, -4.302, 21.414], [2.223, -4.302, 21.414], [18.084, -4.302, 21.414]]}, "notes_on_the_results": {"warnings": ["Relaxed from where they part, the two sides would give 2.94 J/m². The work to part is less, since a side lies lower when it's relaxed as it was first made.", "By PET-MAD's energies of known phases, these two would react, by 0.23 eV an atom. This is their contact before any new phase has grown."]}, "run_times": ["search of a film's placings with PET-MAD (176 atoms): 245 s on 16 vCPUs (AMD EPYC).", "r²SCAN+rVV10 relaxation of a slab, 5 runs (80 to 176 atoms): 94 to 3,372 s each on 16 vCPUs (Intel Xeon)."]}